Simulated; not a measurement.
{"formula": "Mg3Ag4", "space_group": "R-3", "property": "Bader charges", "method": {"name": "r²SCAN, with Bader's analysis of the density", "program": "our DFT code", "known_error": "In our tests on over 100 crystals, our DFT code's and VASP's mean charges of an element differed by 0.01 e in the median, and by about 0.3 e at most, in perchlorates, where our DFT code's match a calculation with all the electrons."}, "notes": ["Sites are numbered by element in the order of the structure's list, and are given only where an element's atoms differ by 0.05 e or more.", "A Bader charge is not an oxidation state: in a salt it's usually smaller, and in an alloy it also counts how the atoms share the space.", "Our own script averages the atoms' charges, and gives any maximum of the density on a bond between two like atoms of a non-metal or metalloid to those atoms.", "Electrons between the atoms, as in an electride, count as an atom's unless the density has a maximum there."], "structure": {"cell": {"a": 12.32, "c": 5.702}, "sites": [["Mg", "18f", 0.0469, 0.2346, 0.1748], ["Ag", "3a", 0, 0, 0], ["Ag", "3b", 0, 0, 0.5], ["Ag", "18f", 0.0486, 0.2422, 0.6716]], "relaxed_in": "r²SCAN", "starting_structure": "a calculated one from the Alexandria database"}, "values": {"mean_charges_e": {"Mg": 1.56, "Ag": -1.17}, "charges_of_unlike_sites_e": {"Ag1": -1.12, "Ag2": -0.31, "Ag3": -1.32}, "mean_basin_volumes_Å3": {"Mg": 6.2, "Ag": 26.6}}, "ground_state": {"method": "r²SCAN", "program": "our DFT code", "energy_above_hull_meV_per_atom": 12, "magnetic_order": "none"}, "run_times": {"this_property": ["Our DFT code, r²SCAN single point with Bader charges (14 atoms, 432 k-points): 19 s on 16 vCPUs (Intel Xeon)."]}}